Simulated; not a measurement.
{"formula": "Sr2MnCrO6", "space_group": "P4/mmm", "property": "magnetic ordering temperature, exchange couplings and magnons", "method": {"name": "r²SCAN linear response, with a classical Monte Carlo", "program": "The DFT code and UppASD 6.0.2"}, "notes": ["The spins are turned slightly, with all the electrons free to relax, and the energy is mapped on E = −Σ J e·e over pairs of unit vectors, so a positive J favours parallel spins.", "In a ferrimagnet the Curie–Weiss temperature describes only the susceptibility far above the transition, and says little about the transition itself.", "The response leaves out the U with which the crystal was relaxed.", "The Curie–Weiss temperature is much rougher than an ordering temperature, and can have the wrong sign where couplings compete.", "A coupling's neighbours are the number of such pairs that an atom of its first site has, on average.", "An element's sites are numbered as they come in the structure.", "The remaining notes are on the crystal's structure and ground state.", "r²SCAN+U can choose the wrong magnetic order, or give one to a crystal that really has none."], "caution": "Some of these results are doubtful; see the notes after them.", "structure": {"cell": {"a": 5.4, "c": 3.788}, "sites": [["Sr", "2e", 0, 0.5, 0.5], ["Mn", "1a", 0, 0, 0], ["Cr", "1c", 0.5, 0.5, 0], ["O", "1b", 0, 0, 0.5], ["O", "1d", 0.5, 0.5, 0.5], ["O", "4j", 0.248, 0.248, 0]], "relaxed_in": "r²SCAN+U (U = 1.7 eV on Mn and 1 eV on Cr)", "starting_structure": "a calculated one from the Materials Project"}, "values": {"curie_temperature_K": 380, "mean_field_temperature_K": 540, "curie_weiss_temperature_K": -404, "model_keeps_the_order": true, "magnon_bandwidth_meV": 252, "spin_wave_stiffness_meV_Å2": 1250, "exchange_stiffness_pJ_per_m": 4.5, "mean_spins_with_what_they_induce_μB": {"Mn": 2.89, "Cr": 1.89}, "chief_couplings": [{"pair": "Mn–Mn", "distance_Å": 3.79, "neighbours": 2, "spins": "parallel", "J_meV": -13.7}, {"pair": "Cr–Cr", "distance_Å": 3.79, "neighbours": 2, "spins": "parallel", "J_meV": 24.3}, {"pair": "Cr–Cr", "distance_Å": 5.4, "neighbours": 4, "spins": "parallel", "J_meV": 2.1}, {"pair": "Cr–Cr", "distance_Å": 7.64, "neighbours": 4, "spins": "parallel", "J_meV": 2.7}, {"pair": "Mn–Cr", "distance_Å": 3.82, "neighbours": 4, "spins": "opposed", "J_meV": -24.8}, {"pair": "Mn–Cr", "distance_Å": 5.38, "neighbours": 8, "spins": "opposed", "J_meV": -1.7}]}, "ground_state": {"method": "r²SCAN+U", "program": "dft", "energy_above_hull_meV_per_atom": 39, "magnetic_order": "ferrimagnetic"}, "notes_on_the_results": {"notes": ["An oxide or a halide without a gap is often a false metal, whose couplings can be far from the real crystal's.", "In this calculation it is a metal. The moment on O1 (0.13 μB) counts as induced, and not as a spin. Induced moments are by Hirshfeld's partitioning.", "All of one atom's couplings add up to: Mn +76.7, Cr +180 meV. In such a sum each counts as positive where it favours this order. The model fades them out between 12 and 24 Å, and each sum is of the faded ones, though the chief couplings are given whole. In the model, parallel spins lie 111 meV per spin above this order, with the structure held.", "In the model this order is stable against every small turn, so no spiral, canting or other order lies lower.", "The magnons are from linear spin-wave theory without anisotropy. Their stiffness is the geometric mean of three principal values that run from 590 to 1800 meV Å². The higher magnons would be broadened by the electrons' spin flips.", "The response is on a k-mesh of 1,053 points, with a smearing of 0.1 eV.", "A metal's distant couplings converge slowly. In our test on 142 metals of up to 16 atoms, by the force theorem, a k-mesh 1.5 times as fine, with the couplings faded out by 36 Å, changed the mean-field temperature by a median 1%. It changed those stiffnesses and magnon speeds that we would give as values by a median 3%, and one in ten by over 14%, and it reversed the order's stability against small turns in 9 of the metals.", "The remaining notes are on the crystal's structure and ground state.", "The Cr ions lie on a symmetry axis and, by a rough count from the net moment, may have their d level partly filled, and no run started from a Jahn–Teller distortion that alternates from ion to ion. So r²SCAN+U could have missed a gap that needs such a distortion, or an order of the orbitals or charges.", "The crystal comes out as a metal with its U, which suits insulators: a U favours moments, and an order of charges or orbitals that would open a gap can be missed."]}, "run_times": {"this_property": ["r²SCAN single point (10 atoms, 175 k-points, spin-polarised, light settings): 7 s on 4 vCPUs (AMD EPYC).", "r²SCAN single point with exchange couplings (10 atoms, 1,053 k-points, spin-polarised): 9.1 min on 4 vCPUs (Intel Xeon).", "UppASD, classical Heisenberg Monte Carlo temperature scan with the model's ground state and spin waves (2 spins and 1,028 couplings per cell, supercells of some thousands of spins): 3.9 min on 2 vCPUs (AMD EPYC).", "Together these used 45 vCPU-minutes."]}}